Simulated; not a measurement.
{"material": "amorphous Hf₅₇Ti₂₃La₂₀ oxide", "nominal_atomic_percent": {"Hf": 19.66, "La": 6.9, "O": 65.52, "Ti": 7.93}, "how_its_cells_were_made": "The learned potential PET-MAD-S 1.6 cooled 6 melts of about 101 atoms (starting temperature 4000 to 4300 K) at 88 to 95 K/ps, with its pressure corrected to DFT's, to 45% of their starting temperature, and then to 300 K in a few ps. VASP, in r²SCAN+rVV10 without spin, then relaxed each glass's atoms and volume at 0 K. Springs kept the hot anions from pairing. So fast a quench leaves more disorder than a real glass has, and the composition may really crystallise or unmix.", "cell": "Number 2 of 6. One cell's values scatter about the glass's.", "atoms_in_the_cell": {"Hf": 20, "La": 8, "O": 68, "Ti": 8}, "structure": {"method": "A learned potential's quench, last relaxed in r²SCAN+rVV10 by our DFT code.", "cubic_cell_side_angstrom": 11.02, "positions_angstrom": {"Hf": [[7.43, 8.9, 10.52], [8.2, 7.18, 2.21], [4.81, 8.59, 1.45], [4.49, 3.02, 9.31], [5.37, 1.53, 6.19], [7.56, 10.55, 2.4], [9.19, 5.95, 8.15], [8.79, 4.9, 0.1], [3.06, 9.1, 4.46], [10.54, 4.01, 2.6], [1.1, 3.6, 7.63], [5.45, 6.73, 4.86], [1.22, 2.41, 10.9], [0.02, 0.54, 2.19], [8.68, 5.03, 5.05], [8.25, 1.76, 0.37], [10.39, 0.36, 9.07], [7.52, 2.77, 8.16], [3.99, 4.39, 6.34], [5.55, 5.14, 0.65]], "La": [[1.68, 5.84, 10.59], [1.1, 7.02, 6.26], [3.09, 5.14, 2.86], [5.22, 7.72, 8.35], [4.02, 1.15, 1.96], [9.31, 1.45, 5.32], [8.61, 9.06, 7.03], [2.3, 0.2, 7.23]], "O": [[1.29, 8.36, 3.82], [5.09, 8.49, 3.86], [8.84, 1.75, 9.36], [1.03, 10.04, 8.95], [3.13, 9.47, 2.39], [2.5, 7.31, 8.66], [9.09, 8.12, 0.43], [2.37, 0.29, 4.38], [9.72, 3.24, 0.84], [3.48, 2.34, 5.9], [4.95, 6.66, 2.08], [5.19, 3.77, 2.14], [8.35, 6.42, 6.43], [7.37, 6.27, 3.88], [1.53, 6.71, 1.86], [8.52, 3.56, 6.47], [10.4, 7.68, 8.08], [10.22, 8.3, 5.47], [6.33, 8.4, 6.04], [7.22, 1.2, 6.91], [0.98, 1.68, 8.81], [8.28, 4.44, 9.15], [10.82, 5.08, 7.36], [5.63, 10.56, 2.98], [9.92, 0.13, 7.15], [3.79, 9.76, 8.89], [10.5, 5.12, 4.35], [9.06, 0.95, 2.25], [10.64, 10.83, 4.19], [7.26, 3.63, 0.64], [7.33, 6.2, 0.65], [1.12, 3.97, 1.4], [6.22, 1.81, 9.73], [2.26, 9.13, 6.29], [4.67, 10.66, 5.69], [3.26, 2.27, 10.7], [3.55, 5.1, 0.52], [9.28, 9.68, 9.42], [2.88, 2.84, 3.35], [3.05, 3.93, 8.24], [8.4, 3.56, 3.53], [5.47, 4.67, 9.74], [0.78, 8.22, 10.79], [9.58, 5.73, 1.86], [10.09, 6.15, 10.09], [7.78, 10.77, 0.33], [5.6, 3.29, 7.35], [1.76, 1.11, 1.44], [4.89, 10.61, 0.23], [7.82, 7.52, 8.92], [6.04, 2.17, 4.4], [3.07, 8.35, 0.25], [0.78, 2.18, 6.18], [0.17, 9.6, 1.93], [4.34, 1.14, 8.16], [3.35, 7.06, 4.76], [2.08, 4.76, 6.04], [7.68, 10.59, 4.63], [0.16, 2.27, 3.52], [6.88, 8.73, 1.6], [4.87, 4.81, 4.57], [0.76, 3.97, 9.67], [8.89, 8.87, 3.06], [6.7, 1.5, 1.88], [6.49, 9.92, 8.88], [10.63, 0.97, 0.1], [4.99, 6.1, 6.77], [5.58, 7.93, 10.61]], "Ti": [[5.23, 0.01, 9.52], [10.2, 8.09, 9.96], [6.67, 2.99, 2.91], [1.63, 8.46, 1.64], [6.02, 9.81, 4.81], [10.57, 9.09, 3.91], [1.92, 2.01, 4.58], [2.32, 8.85, 9.57]]}}, "density": {"method": "The volume that VASP's r²SCAN+rVV10 gave after the learned potential's quench.", "known_error": "It was 4% from the measured density (root mean square) in 45 oxide glasses and dense films.", "g_per_cm3": 7.63}, "thermal_conductivity": {"method": "Calculated by the harmonic theory of Allen and Feldman, in r²SCAN+rVV10 without spin, by our plane-wave PAW DFT code. That relaxed the cell's atoms again at its volume, to 0.003 eV/Å, and found its force constants by perturbation theory, at 500 eV and Γ. They were interpolated to 4×4×4 wavevectors, with the long-ranged forces of the Born charges. A mode's diffusivity sums its couplings to the others by the heat flux, and we gave that sum's delta function a Gaussian's standard deviation of 1 meV, which is four spacings of the lower half of the modes. The modes have Bose–Einstein statistics, and the structure is frozen at every temperature. Anharmonicity, the long free paths of sound waves, any electrons' heat and a film's interfaces are left out.", "known_error": "It usually reads low, and it failed its check on films. For about 55 bulk oxide glasses at room temperature, it gave a median 0.8 of the measured value, and 0.65 to 1.1 for eight in ten. About a quarter of those were measured as diffusivities, which we multiplied by our own heat capacities. For 19 oxide and nitride films the median was 0.8 too, but that range was 0.5 to 1.6, and it predicted the changes between one laboratory's films no better than assuming none. In–Zn and In–Ga–Zn oxides read 0.45 to 0.75, and no oxide of Hf or Zr could be checked. Other temperatures are nearly unchecked, and the cold values can be much lower still, as Si₃N₄'s was at 100 K.", "cautions": ["Some of these results are doubtful; see the notes after them."], "at_300_k_w_per_m_k": 0.827, "along_x_y_and_z_at_300_k_w_per_m_k": [0.833, 0.823, 0.824], "by_temperature_w_per_m_k": {"100 K": 0.405, "150 K": 0.561, "200 K": 0.679, "250 K": 0.765, "300 K": 0.827, "400 K": 0.904, "500 K": 0.948, "600 K": 0.974}, "notes_on_the_results": {"cautions": ["In this cell, some interpolated modes away from Γ are imaginary, and are left out."]}}, "dielectric_response": {"method": "Perturbation theory in r²SCAN+rVV10 by our DFT code, on a shifted 2×2×2 mesh, with the ions' part from the harmonic modes at Γ. One soft mode can dominate that part in a cell.", "known_error": "These weren't themselves checked against measurements. In 356 oxide cells both constants were a median 2% above those of a method in VASP, whose static constant erred by about 25% against measured oxides. That one was 1.6 to 1.8 times too high for five of nine films with much La or Zr, and only 0.4 to 0.6 of the four highest measured constants, those of Nb₂O₅, SrTa₂O₆, LaLuO₃ and a bismuth borate.", "electronic_dielectric_constant": 4.53, "static_dielectric_constant": 23.0, "mean_born_charges_e": {"Hf": 5.06, "La": 4.36, "O": -2.52, "Ti": 4.44}}, "run_times": ["r²SCAN+rVV10 relaxation, perturbation theory with a field and Allen–Feldman sums in our DFT code (104 atoms): 868 s on 16 vCPUs (AMD EPYC)."]}